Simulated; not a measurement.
{"formula": "VB2", "space_group": "P6/mmm", "property": "vacancy", "of": {"defect": "V vacancy", "charge": 0}, "method": {"name": "r²SCAN supercell, relaxed in a fixed cell", "program": "dft", "known_error": "In 25 pure metals the vacancy's energy was 0.3 eV from the measured one on average and up to 1.1 eV off; no alloy or metallic compound was checked, and of magnetic compounds only two oxides, whose O vacancies were 0.3 and 0.9 eV too high."}, "notes": ["It is in a supercell of 90 atoms that repeats every 9.4 Å.", "In the compound the chemical potential of V is at most its element's, and wherever it is lower, the vacancy costs less by as much."], "structure": {"cell": {"a": 2.986, "c": 3.013}, "sites": [["V", "1a", 0, 0, 0], ["B", "2d", "1/3", "2/3", 0.5]], "relaxed_in": "r²SCAN", "starting_structure": "a measured one from the Crystallography Open Database"}, "values": {"formation_energy_with_its_atom_put_in_its_element_eV": 2.12, "the_same_with_no_atom_moved_eV": 2.28, "element_as": "bcc V (space group Im-3m)", "change_of_net_moment_muB": 0.0}, "ground_state": {"method": "r²SCAN", "program": "dft", "energy_above_hull_meV_per_atom": 0, "magnetic_order": "none"}, "notes_on_the_results": {"notes": ["Relaxing moves the nearest atoms: 12 B by 0.04 Å inwards on average.", "A learned potential (PET-OMat) gave DFT its first guess, and found no other low minimum by pushing the atoms around this vacancy."]}, "run_times": {"this_property": ["The learned potential PET-OMat, relaxations of a supercell with a vacancy (89 atoms, 1 defect position): 18 s on 16 vCPUs (AMD EPYC).", "r²SCAN relaxation in a fixed cell, 2 runs (3×3×3 k-mesh, 4 steps): 86 s (89 atoms) and 4.4 min (90 atoms) on 16 vCPUs (AMD EPYC).", "r²SCAN single point, 4 runs (89 atoms): from 22 s (3×3×3 k-mesh) to 10 min (216 k-points) on 16 vCPUs (AMD EPYC), summing to 13 min.", "r²SCAN single point, 2 runs (3 atoms): 4 s (810 k-points) and 28 s (6,480 k-points) on 4 vCPUs.", "Together these used 5.2 vCPU-hours.", "Its runs, timed or not, include those on the perfect crystal, but not any shared ones behind its element's energy."]}}